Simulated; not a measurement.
{"formula": "PtC6N4H12Cl2", "space_group": "P-1", "property": "electric field gradients and quadrupole couplings", "method": {"name": "r²SCAN+rVV10", "program": "dft", "known_error": "In our tests on 74 crystals, 83 quadrupole couplings of various elements lay typically 10% from the measured ones, and within 25% four times in five, though small ones can be far off."}, "notes": ["The gradients are for atoms at rest. Vzz is the tensor's principal value of largest size. A coupling is the size of eQVzz/h, for the isotope's tabulated quadrupole moment Q (Stone, IAEA, INDC(NDS)-0833, 2021). A site's number counts its element's sites in the structure's order.", "Spin–orbit coupling is left out, which can move the gradients at and beside Pt. In our tests it moved some heavy elements' by next to nothing, and Bi's in Bi₂Se₃ by over half.", "Our tests had no ²H, and no ¹⁴N in a molecule. Where water or a CH₃, NH₃ or NH₄ group turns, a measured coupling is an average, and can be far smaller.", "The remaining notes are on the crystal's structure and ground state.", "In a crystal of molecules, the gap in r²SCAN+rVV10 was typically 35 to 45% narrower than by G₀W₀ in our tests."], "values": {"sites": {"Pt": {"Vzz_1e21_V_per_m2": null}, "C1": {"Vzz_1e21_V_per_m2": -2.09, "asymmetry": 0.07}, "C2": {"Vzz_1e21_V_per_m2": 3.94, "asymmetry": 0.09}, "C3": {"Vzz_1e21_V_per_m2": 4.08, "asymmetry": 0.11}, "N1": {"Vzz_1e21_V_per_m2": 4.15, "asymmetry": 0.78, "isotope": "14N", "quadrupole_coupling_size_MHz": 2.05, "highest_NQR_line_MHz": 1.94}, "N2": {"Vzz_1e21_V_per_m2": -11.2, "asymmetry": 0.22, "isotope": "14N", "quadrupole_coupling_size_MHz": 5.56, "highest_NQR_line_MHz": 4.47}, "H1": {"Vzz_1e21_V_per_m2": 2.67, "asymmetry": 0.06, "isotope": "2H", "quadrupole_coupling_size_MHz": 0.185, "highest_NQR_line_MHz": 0.141}, "H2": {"Vzz_1e21_V_per_m2": 2.67, "asymmetry": 0.08, "isotope": "2H", "quadrupole_coupling_size_MHz": 0.185, "highest_NQR_line_MHz": 0.142}, "H3": {"Vzz_1e21_V_per_m2": 2.8, "asymmetry": 0.08, "isotope": "2H", "quadrupole_coupling_size_MHz": 0.193, "highest_NQR_line_MHz": 0.149}, "H4": {"Vzz_1e21_V_per_m2": 2.74, "asymmetry": 0.08, "isotope": "2H", "quadrupole_coupling_size_MHz": 0.189, "highest_NQR_line_MHz": 0.146}, "H5": {"Vzz_1e21_V_per_m2": 2.69, "asymmetry": 0.06, "isotope": "2H", "quadrupole_coupling_size_MHz": 0.186, "highest_NQR_line_MHz": 0.142}, "H6": {"Vzz_1e21_V_per_m2": 2.65, "asymmetry": 0.08, "isotope": "2H", "quadrupole_coupling_size_MHz": 0.183, "highest_NQR_line_MHz": 0.141}, "Cl": {"Vzz_1e21_V_per_m2": 22.1, "asymmetry": 0.13, "Vzz_axis": "towards a neighbouring Pt", "isotope": "35Cl", "quadrupole_coupling_size_MHz": 43.7, "highest_NQR_line_MHz": 21.9}}}, "structure": {"cell": {"a": 5.398, "b": 7.2, "c": 7.605, "alpha": 115.34, "beta": 91.81, "gamma": 93.73}, "sites": [["Pt", "1a", 0, 0, 0], ["C", "2i", 0.3111, 0.1831, 0.7674], ["C", "2i", 0.3111, 0.2122, 0.4682], ["C", "2i", 0.3283, 0.6331, 0.281], ["N", "2i", 0.189, 0.1299, 0.8632], ["N", "2i", 0.4391, 0.2324, 0.6497], ["H", "2i", 0.2238, 0.3527, 0.4908], ["H", "2i", 0.2417, 0.6498, 0.1579], ["H", "2i", 0.1699, 0.0823, 0.417], ["H", "2i", 0.2059, 0.6799, 0.4013], ["H", "2i", 0.3642, 0.4723, 0.2367], ["H", "2i", 0.448, 0.1833, 0.359], ["Cl", "2i", 0.1844, 0.6995, 0.8286]], "relaxed_in": "r²SCAN+rVV10", "starting_structure": "a measured one from the Crystallography Open Database"}, "ground_state": {"method": "r²SCAN+rVV10", "program": "dft", "energy_above_hull_meV_per_atom": 294, "magnetic_order": "none"}, "notes_on_the_results": {"notes": ["In 10²¹ V/m², Vzz comes out as −11.1 (asymmetry 0.24) at Pt. That isn't given as a value, since it's what is left of large parts that cancel, on which our codes have disagreed.", "By Löwdin's projections, Cl's p orbital along the axis of Vzz holds 1.59 electrons, and the two across it 1.96 each on average. These counts move charge from anions to cations, so they compare only between sites with like neighbours, and to about 0.03 electron. In our tests such counts followed large changes of a gradient, but not always those of about 10%."]}, "run_times": {"this_property": ["r²SCAN+rVV10 single point with electric field gradients (25 atoms, 140 k-points): 9 s on 16 vCPUs (AMD EPYC).", "r²SCAN+rVV10 single point (25 atoms, 140 k-points): 22 s on 16 vCPUs (Intel Xeon).", "Together these used 8.3 vCPU-minutes."]}}